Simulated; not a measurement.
{"formula": "BaSc2F8", "space_group": "C2/m", "property": "relaxed structure and formation energy", "method": {"name": "r²SCAN", "program": "dft", "known_error": "On oxides and halides in our tests, it missed measured formation enthalpies by 0.07 eV per atom and volumes by 1% on average. Its competing phases and elements may have used any of our builds. Put on one zero, their energies agreed within 0.13 meV per atom in nine of ten, but about one magnetic run in fifty ended in another state."}, "notes": ["A learned potential took the relaxation's first steps, and DFT finished it. No distortion of lower symmetry was looked for, except any that an order of spins or orbitals brings, so the crystal may be unstable against one.", "The hull is built from a list of measured and predicted phases of these elements, in the same method. Most of those were relaxed by a learned potential and then loosely by DFT, which in a few left the potential's cell as it was.", "In our tests the cohesive energies of 22 transition metals missed by 0.4 eV per atom on average, and a compound carries its elements' errors in proportion.", "A label such as F1 counts that element's sites, in the structure's order.", "The formation energy is relative to bcc Ba, hcp Sc (ferromagnetic in r²SCAN, unlike the real metal; the moments lower that metal by about 40 meV per Sc atom) and F₂ molecules.", "The gap of a halide in r²SCAN is typically 25 to 35% too narrow, by our tests."], "structure": {"cell": {"a": 6.61, "b": 10.093, "c": 4.097, "beta": 98.14}, "sites": [["Ba", "2a", 0, 0, 0], ["Sc", "4h", 0, 0.3265, 0.5], ["F", "4g", 0, 0.2697, 0], ["F", "4i", 0.4043, 0, 0.2348], ["F", "8j", 0.1893, 0.1429, 0.5566]], "relaxed_in": "r²SCAN", "before_relaxation": {"source": "a calculated one from the Alexandria database", "space_group": "C2/m", "cell": {"a": 6.694, "b": 10.235, "c": 4.147, "beta": 97.83}, "sites": [["Ba", "2a", 0, 0, 0], ["Sc", "4h", 0, 0.3268, 0.5], ["F", "4g", 0, 0.2702, 0], ["F", "4i", 0.4042, 0, 0.2371], ["F", "8j", 0.1892, 0.1434, 0.5563]]}}, "values": {"formation_energy_eV_per_atom": -4.252, "energy_above_hull_meV_per_atom": 16, "cohesive_energy_eV_per_atom": 5.81, "band_gap_eV": 6.2, "gap_is_direct": true, "least_direct_gap_eV": 6.2, "density_g_per_cm3": 4.65, "volume_Å3_per_atom": 12.3, "magnetic_order": "none", "dimensions_of_bonding": 3, "is_polar": false, "nearest_neighbours_Å": {"Sc–F": 2.11, "Ba–F": 2.71}, "neighbours": {"Ba": "12 F at 2.71 to 2.84 Å [BaF₁₂ cuboctahedron]", "Sc": "8 F at 2.11 to 2.23 Å", "F1": "2 Sc at 2.13 Å (149° apart) and 1 Ba at 2.72 Å", "F2": "2 Sc at 2.11 Å (112° apart) and 1 Ba at 2.71 Å", "F3": "2 Sc at 2.12 and 2.23 Å (114° apart) and 2 Ba at 2.75 and 2.84 Å"}, "shortest_distances_of_other_pairs_Å": {"Sc–Sc": 3.5, "Ba–Sc": 3.88}, "lowest_mixture_of_other_formulas": [{"formula": "Ba3Sc2F12", "space_group": "P4/mbm", "share_of_atoms": 0.515, "formation_energy_eV_per_atom": -4.279, "structure_is_by_analogy": true}, {"formula": "ScF3", "space_group": "Pm-3m", "share_of_atoms": 0.485, "formation_energy_eV_per_atom": -4.256, "structure_is_from": "the Materials Project"}], "energy_above_that_mixture_meV_per_atom": 16}, "notes_on_the_results": {"notes": ["Through its 12 F, Ba shares faces with 2 Ba and 4 Sc, edges with 4 Sc, and corners with 4 Sc. Through its 8 F, Sc shares faces with 2 Ba, edges with 2 Ba and 3 Sc, and corners with 2 Ba and 2 Sc.", "Another structure of this formula, one from Alexandria in space group C2, lies 8 meV per atom above the crystal.", "The relaxed crystal is itself among the listed phases, one built by analogy with a form of BaY₂F₈.", "No moments survive from a start with parallel spins.", "The band gap is direct, at the zone-boundary point k = (0, 1, 0). The conduction bands are as low at a point near k = (0, 0.38, 0), to within 0.01 eV. Here k is in the reciprocal axes of the conventional cell."]}, "run_times": {"relaxation_and_ground_state": ["The learned potential PET-MAD, first guess at the structure, which DFT may not use (11 atoms): 14 s on 4 vCPUs (AMD EPYC).", "r²SCAN single point, 2 runs (11 atoms): 10 s (80 k-points, spin-polarised) and 12 s (288 k-points) on 4 vCPUs.", "r²SCAN relaxation (11 atoms, 80 k-points, 5 steps): 11 s on 4 vCPUs (AMD EPYC).", "r²SCAN single point with band energies (11 atoms, 80 k-points, bands at 165 k-points): 7 s on 16 vCPUs (AMD EPYC).", "r²SCAN single point with band energies (11 atoms, 80 k-points, bands at 26 k-points): 7 s on 4 vCPUs (AMD EPYC).", "Together these used 5.5 vCPU-minutes."]}}